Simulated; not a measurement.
{"formula": "Hf3Au2Zn4", "space_group": "C2/m", "property": "orbital make-up of the electronic states", "method": {"name": "r²SCAN, with Löwdin's projections of the states", "program": "our DFT code", "known_error": "In our tests on 61 crystals, our DFT code and VASP agreed within 0.05 eV on a centre and 1 point on a share nine times in ten, but another choice of orbitals often changes a share by 10 to 60% of itself, and typically moves a centre by 0.1 eV, or by 0.3 for an early metal's d and 0.7 for a metal's p."}, "notes": ["Our DFT code projects the states on free atoms' orbitals, made orthogonal by Löwdin's method, and our own script averages over energy, so counts and shares are approximate.", "A shell's centre is the mean energy of the middle 80% of its filled states, over all its element's atoms, and its marks are the means around their 10% and 90% points. Its count includes its share of the bonds, so a formally empty shell has one too.", "In our tests against measurement (in arXiv:1505.05245 and arXiv:2007.11150), r²SCAN put the d states of Zn and Cd 1.6 to 3.2 eV too high.", "Energies are from the Fermi level, and states are counted down to −12 eV, or −17 for Hf 5d and Zn 3d. A shell may have gaps between its marks, so its centre is a mean and needn't be a level. Weight in a distant band can pull a mark far out, and the centre too.", "Densities of states are of both spins, and are converged to about 5%, except beside narrow peaks and in dips. Those at the Fermi level are averaged over about 0.1 eV, so beside a steep edge they take in its tail.", "The rest of the states lies in shells that aren't named, such as most elements' outer s, or in no orbital, as between the atoms. Most metals' empty p shells aren't projected on, so their neighbours' counts and shares take in part of that weight.", "These states are calculated without spin–orbit coupling, which would split Au 5d and Hf 5d."], "values": {"filled_shells": {"Hf 5d": {"electrons_per_atom": 3.5, "centre_eV": -2.36, "lower_mark_eV": -6.5, "upper_mark_eV": -0.3}, "Au 5d": {"electrons_per_atom": 9.5, "centre_eV": -5.43, "lower_mark_eV": -6.9, "upper_mark_eV": -4.2}, "Zn 3d": {"electrons_per_atom": 9.9, "centre_eV": -7.53, "lower_mark_eV": -7.9, "upper_mark_eV": -6.7}}, "states_at_the_fermi_level_per_eV_per_atom": 0.63, "mean_states_per_eV_per_atom_in_ranges_from_the_fermi_level": {"−1.5 to 0 eV": 0.56, "−0.3 to 0 eV": 0.65, "0 to 0.3 eV": 0.56, "0 to 1.5 eV": 0.42}, "shares_at_the_fermi_level_percent": {"Hf 5d": 70, "Au 5d": 4, "Zn 3d": 1, "the rest": 25}, "states_at_the_fermi_level_per_eV_per_atom_of_its_element": {"Hf 5d": 1.32, "Au 5d": 0.11, "Zn 3d": 0.017}}, "structure": {"cell": {"a": 9.749, "b": 4.433, "c": 8.267, "beta": 120.61}, "sites": [["Hf", "2a", 0, 0, 0], ["Hf", "4i", 0.3344, 0, 0.3311], ["Au", "4i", 0.3888, 0, 0.7246], ["Zn", "4i", 0.0625, 0, 0.4007], ["Zn", "4i", 0.2829, 0, 0.9561]], "relaxed_in": "r²SCAN", "starting_structure": "a calculated one from the Alexandria database"}, "ground_state": {"method": "r²SCAN", "program": "our DFT code", "energy_above_hull_meV_per_atom": 30, "magnetic_order": "none"}, "notes_on_the_results": {"notes": ["Within 1.5 eV of the Fermi level the density of states, per eV and atom and averaged over about 0.1 eV, is highest (0.65) at −0.25 eV. It stays above half of that from −1.93 to +0.88 eV, which reaches beyond those 1.5 eV. Within 1.5 eV of the Fermi level it is lowest (0.28) at +1.05 eV."]}, "run_times": {"this_property": ["Our DFT code, r²SCAN single point with density of states (9 atoms, 9×9×9 k-mesh, 17×17×17 k-mesh for the density of states): 96 s on 16 vCPUs (AMD EPYC)."]}}